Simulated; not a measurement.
{"formula": "CsAgScCl6", "space_group": "C2", "property": "a calculation that gave no result", "of": {"calculation": "magnetocrystalline anisotropy", "settings": {"functional": "r2SCAN", "self-consistent": false}}, "method": {"name": "magnetocrystalline anisotropy, for the crystal as relaxed in r²SCAN+rVV10", "program": "dft"}, "notes": ["The remaining notes are on the crystal's structure and ground state.", "Without a U, the gap in r²SCAN+rVV10 of a compound with moments on an open d shell can be several times too narrow.", "r²SCAN+rVV10 can choose the wrong magnetic order, or give one to a crystal that really has none."], "caution": "The crystal's structure or ground state is in some doubt; see the notes after the results.", "structure": {"cell": {"a": 6.886, "b": 10.942, "c": 7.696, "beta": 94}, "sites": [["Cs", "2a", 0, 0, 0], ["Ag", "2b", 0, 0.3072, 0.5], ["Sc", "2b", 0, 0.6522, 0.5], ["Cl", "4c", 0.123, 0.4739, 0.6914], ["Cl", "4c", 0.1631, 0.7856, 0.713], ["Cl", "4c", 0.1953, 0.1501, 0.6656]], "relaxed_in": "r²SCAN+rVV10", "starting_structure": "a calculated one from the Alexandria database"}, "ground_state": {"method": "r²SCAN+rVV10", "program": "dft", "energy_above_hull_meV_per_atom": 76, "magnetic_order": "ferromagnetic", "kind_of_order_is_decided_in_this_method": false}, "notes_on_the_results": {"notes": ["The anisotropy is not settled, since second variation couldn't be solved, and self-consistent runs alone aren't made for an order of so low a symmetry. The finest k-mesh has 63 points, with a smearing of 0.05 eV.", "The remaining notes are on the crystal's structure and ground state.", "The magnetic order is undecided, since the lowest states are too close to rank with confidence.", "The gap depends on the order: in r²SCAN+rVV10 and on the same k-points, another state, with opposed spins and no net moment, has a gap that is 0.05 eV wider."]}, "run_times": {"this_calculation": ["r²SCAN single point with force-theorem magnetic anisotropy, stopped by an error (9 atoms, 63 k-points, spin-polarised): 67 s on 16 vCPUs (Intel Xeon).", "r²SCAN single point (9 atoms, 63 k-points, spin-polarised): 79 s on 4 vCPUs (Intel Xeon).", "pymatgen, Ewald sums of magnetic dipoles: 1 s on 4 vCPUs (AMD EPYC).", "Together these used 23 vCPU-minutes."]}}